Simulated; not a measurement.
{"formula": "LaAlSn", "space_group": "P-6m2", "property": "electric field gradients and quadrupole couplings", "method": {"name": "r²SCAN", "program": "dft", "known_error": "In our tests on 74 crystals, 83 quadrupole couplings of various elements lay typically 10% from the measured ones, and within 25% four times in five, though small ones can be far off."}, "notes": ["The gradients are for atoms at rest. Vzz is the tensor's principal value of largest size. A coupling is the size of eQVzz/h, for the isotope's tabulated quadrupole moment Q (Stone, IAEA, INDC(NDS)-0833, 2021).", "Spin–orbit coupling is left out, which can move the gradients at and beside Sn. In our tests it moved some heavy elements' by next to nothing, and Bi's in Bi₂Se₃ by over half."], "caution": "Some of these results are doubtful; see the notes after them.", "values": {"sites": {"La": {"Vzz_1e21_V_per_m2": 2.83, "asymmetry": 0.0, "isotope": "139La", "quadrupole_coupling_size_MHz": 14.1, "highest_NQR_line_MHz": 3.02}, "Al": {"Vzz_1e21_V_per_m2": -0.73, "asymmetry": 0.0, "Vzz_axis": "along c", "isotope": "27Al", "quadrupole_coupling_size_MHz": 2.6, "highest_NQR_line_MHz": 0.779}, "Sn": {"Vzz_1e21_V_per_m2": -6.14, "asymmetry": 0.0}}}, "structure": {"cell": {"a": 4.583, "c": 4.422}, "sites": [["La", "1a", 0, 0, 0], ["Al", "1d", "1/3", "2/3", 0.5], ["Sn", "1f", "2/3", "1/3", 0.5]], "relaxed_in": "r²SCAN", "starting_structure": "a guess, made by putting other elements into a known structure and scaling its cell"}, "ground_state": {"method": "r²SCAN", "program": "dft", "energy_above_hull_meV_per_atom": 11, "magnetic_order": "none"}, "notes_on_the_results": {"notes": ["By Löwdin's projections, Al's p orbital along the axis of Vzz holds 0.87 electrons, and the two across it 0.69 each on average. These counts move charge from anions to cations, so they compare only between sites with like neighbours, and to about 0.03 electron. In our tests an imbalance of under 0.2 electron followed the gradient poorly.", "At La and Sn, a coarser mesh of k-points may change the gradient by up to a quarter, or by 0.04 × 10²¹ V/m² where it is small.", "The remaining notes are on the crystal's structure and ground state.", "The crystal lies 11 meV per atom above another structure of this formula, one built by analogy with a form of LaAlGe, in space group I4_1md."]}, "run_times": {"this_property": ["r²SCAN single point with electric field gradients (3 atoms, 25×25×25 k-mesh): 10 s on 16 vCPUs (AMD EPYC).", "r²SCAN single point with electric field gradients (3 atoms, 6,156 k-points): 20 s on 4 vCPUs (AMD EPYC).", "r²SCAN single point (3 atoms, 15×15×15 k-mesh): 19 s on 4 vCPUs (AMD EPYC).", "Together these used 5.3 vCPU-minutes."]}}